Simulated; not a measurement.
{"formula": "Zr3RhIrAuZn3", "space_group": "P-6", "property": "orbital make-up of the electronic states", "method": {"name": "r²SCAN, with Löwdin's projections of the states", "program": "our DFT code", "known_error": "In our tests on 61 crystals, our DFT code and VASP agreed within 0.05 eV on a centre and 1 point on a share nine times in ten, but another choice of orbitals often changes a share by 10 to 60% of itself, and typically moves a centre by 0.1 eV, or by 0.3 for an early metal's d and 0.7 for a metal's p."}, "notes": ["Our DFT code projects the states on free atoms' orbitals, made orthogonal by Löwdin's method, and our own script averages over energy, so counts and shares are approximate.", "A shell's centre is the mean energy of the middle 80% of its filled states, over all its element's atoms, and its marks are the means around their 10% and 90% points. Its count includes its share of the bonds, so a formally empty shell has one too.", "In our tests against measurement (in arXiv:1505.05245 and arXiv:2007.11150), r²SCAN put the d states of Zn and Cd 1.6 to 3.2 eV too high.", "Energies are from the Fermi level, and states are counted down to −12 eV, or −17 for Zr 4d and Zn 3d. A shell may have gaps between its marks, so its centre is a mean and needn't be a level. Weight in a distant band can pull a mark far out, and the centre too.", "Densities of states are of both spins, and are converged to about 5%, except beside narrow peaks and in dips. Those at the Fermi level are averaged over about 0.1 eV, so beside a steep edge they take in its tail.", "The rest of the states lies in shells that aren't named, such as most elements' outer s, or in no orbital, as between the atoms. Most metals' empty p shells aren't projected on, so their neighbours' counts and shares take in part of that weight.", "These states are calculated without spin–orbit coupling, which would split Au 5d and Ir 5d."], "structure": {"cell": {"a": 7.301, "c": 3.361}, "sites": [["Zr", "3j", 0.0719, 0.3349, 0], ["Rh", "1b", 0, 0, 0.5], ["Ir", "1d", "1/3", "2/3", 0.5], ["Au", "1e", "2/3", "1/3", 0], ["Zn", "3k", 0.3916, 0.332, 0.5]], "relaxed_in": "r²SCAN", "starting_structure": "a calculated one from the Open Quantum Materials Database"}, "values": {"filled_shells": {"Zr 4d": {"electrons_per_atom": 3.2, "centre_eV": -2.41, "lower_mark_eV": -5.5, "upper_mark_eV": -0.3}, "Rh 4d": {"electrons_per_atom": 8.4, "centre_eV": -2.87, "lower_mark_eV": -4.1, "upper_mark_eV": -1.6}, "Ir 5d": {"electrons_per_atom": 8.1, "centre_eV": -3.16, "lower_mark_eV": -4.6, "upper_mark_eV": -1.7}, "Au 5d": {"electrons_per_atom": 9.7, "centre_eV": -5.3, "lower_mark_eV": -7.1, "upper_mark_eV": -4.0}, "Zn 3d": {"electrons_per_atom": 9.9, "centre_eV": -7.33, "lower_mark_eV": -7.6, "upper_mark_eV": -6.7}}, "states_at_the_fermi_level_per_eV_per_atom": 0.55, "mean_states_per_eV_per_atom_in_ranges_from_the_fermi_level": {"−1.5 to 0 eV": 0.54, "−0.3 to 0 eV": 0.65, "0 to 0.3 eV": 0.55, "0 to 1.5 eV": 0.48}, "shares_at_the_fermi_level_percent": {"Zr 4d": 53, "Ir 5d": 7, "Rh 4d": 7, "Au 5d": 1, "Zn 3d": 1, "the rest": 31}, "states_at_the_fermi_level_per_eV_per_atom_of_its_element": {"Zr 4d": 0.88, "Rh 4d": 0.33, "Ir 5d": 0.37, "Au 5d": 0.053, "Zn 3d": 0.009}}, "ground_state": {"method": "r²SCAN", "program": "our DFT code", "energy_above_hull_meV_per_atom": 12, "magnetic_order": "none"}, "notes_on_the_results": {"notes": ["Within 1.5 eV of the Fermi level the density of states, per eV and atom and averaged over about 0.1 eV, is highest (0.81) at +1.30 eV. Within 1.5 eV of the Fermi level it is lowest (0.27) at +0.75 eV."]}, "run_times": {"this_property": ["Our DFT code, r²SCAN single point with density of states (9 atoms, 396 k-points, 2,420-point k-mesh for the density of states): 28 s on 16 vCPUs (AMD EPYC)."]}}